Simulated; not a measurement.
{"formula": "NiSn3F9", "space_group": "Cc", "property": "refractive index and optical absorption", "method": {"name": "r²SCAN+U by independent particles, moved to HSE06's gap, without excitons, local fields, phonons or spin–orbit coupling", "program": "dft", "known_error": "We have no test on magnets, and in our tests on 54 other crystals with direct gaps over 1.2 eV, it missed the refractive index measured below the gap by 3% on average."}, "notes": ["In a magnet one shift for all transitions is crude, and those within an ion's own shell, which colour many such crystals, are missing.", "The onsets share the error of HSE06's gap. In our tests on 44 magnetic insulators of 3d metals, HSE06 missed the measured gap, mostly an edge of absorption, by 0.7 eV on average, and was usually too wide.", "Coordinates of k are in the reciprocal axes of the conventional cell.", "The remaining notes are on the crystal's structure and ground state.", "In our tests on five chlorides and bromides, the gap in r²SCAN with a U was up to 1.5 eV too narrow. We have tested no fluoride, whose gap may be several eV too narrow.", "r²SCAN+U can choose the wrong magnetic order, or give one to a crystal that really has none."], "caution": "Some of these results are doubtful; see the notes after them.", "values": {"refractive_index_at_long_wavelengths": 1.88, "electronic_permittivity": 3.56, "refractive_index_at_589_nm": 1.33, "refractive_index_at_589_nm_by_polarisation": {"at 3° from c": 0.22, "nearly perpendicular to the bc plane": 1.81, "along b": 1.98}, "birefringence_at_long_wavelengths": 0.295, "birefringence_at_589_nm": 1.76, "abbe_number": null, "onset_of_direct_absorption_at_1_per_μm_eV": 1.62, "onset_above_band_gap_eV": 0.13, "onset_of_direct_absorption_at_10_per_μm_eV": 1.63, "direct_absorption_at_589_nm_per_μm": 0.4, "efficiency_of_an_ideal_solar_cell_0.5_μm_thick_by_direct_absorption_percent": 23.8}, "structure": {"cell": {"a": 13.86, "b": 7.162, "c": 9.412, "beta": 114.5}, "sites": [["Ni", "4a", 0, 0.1902, 0], ["Sn", "4a", 0.0647, 0.4869, 0.2906], ["Sn", "4a", 0.2397, 0.0108, 0.3654], ["Sn", "4a", 0.3309, 0.4334, 0.7065], ["F", "4a", 0.0346, 0.2247, 0.8156], ["F", "4a", 0.0475, 0.4631, 0.0562], ["F", "4a", 0.1475, 0.1116, 0.1422], ["F", "4a", 0.1646, 0.289, 0.4285], ["F", "4a", 0.2057, 0.4023, 0.8123], ["F", "4a", 0.3178, 0.1433, 0.7377], ["F", "4a", 0.3515, 0.2169, 0.3724], ["F", "4a", 0.4395, 0.4375, 0.9404], ["F", "4a", 0.4754, 0.2879, 0.6931]], "relaxed_in": "r²SCAN+U (U = 2.4 eV on Ni)", "starting_structure": "a calculated one from the Alexandria database"}, "ground_state": {"method": "r²SCAN+U", "program": "dft", "energy_above_hull_meV_per_atom": 127, "magnetic_order": "antiferromagnetic"}, "notes_on_the_results": {"notes": ["Every transition is moved up by 0.71 eV, which makes the least direct gap 1.62 eV, as in HSE06. The band gap in HSE06 is 1.49 eV, and without phonons nothing is absorbed between the two.", "The transition across r²SCAN+U's least direct gap, at the zone-boundary point k = (1, 0, −0.5), is weak: its Kane energy 2|p|²/m is 0.36 eV, as a mean over polarisations. No transition at that point up to 3.0 eV higher has a mean Kane energy of 1 eV. But absorption is strong just above that gap, so the transition across the least direct gap doesn't describe the edge.", "The polarisations' onsets lie close together: their spread, from where one reaches 1 per μm to where all do, is 0.04 eV.", "Up to 9 eV, the mean ε₂, smoothed by 0.1 eV, has peaks of 4.4 at 1.7 eV, 1.4 at 2.5 eV, 1.5 at 5.3 eV and 3.9 at 6.5 eV.", "Light of 589 nm lies above the direct gap, so the index there is the real part of a complex one, which we haven't tested and which can change fast with the wavelength. The mean index rises by 0.0198 from 656 to 486 nm, for an Abbe number of 18.9, which doesn't count, since the crystal absorbs at or near those wavelengths.", "The mean indices, the absorption, its onsets and the efficiency are from n and k averaged over the three principal polarisations, whose permittivities are the eigenvalues of the complex tensor. The electronic permittivity is the mean of those eigenvalues in the static limit, and so needn't be the mean index squared. At 589 nm the three polarisations have indices of 0.22, 1.81 and 1.98, and coefficients 4πk/λ of 0.87, 0.12 and 0.21 per μm. Where the polarisations differ much, a real film or powder can be far from their mean, depending on its grains' size and orientation. Strong transitions at lower photon energies push at least one polarisation's ε₁ near or below zero there. Local fields and those transitions' lifetimes would move and weaken that resonance, so the values at this wavelength are only rough.", "Sunlight (AM1.5G) offers 29.5 mA/cm² above the band gap of 1.49 eV, of which a film 500 nm thick on a mirror, with no reflection at its front, absorbs 21.9 by direct transitions. With only the radiative loss of a perfect absorber with that gap, a film's efficiency would be 23.8%.", "At photon energies where a polarisation has a negative ε₁ and an ε₂ under 0.05, it reflects light and hardly absorbs it, so its k counts as zero in the absorption, the onsets and the efficiency.", "The remaining notes are on the crystal's structure and ground state.", "A non-collinear magnetic order, of which none was calculated, is likely to be lower."]}, "run_times": {"this_property": ["HSE06 single point with band energies (26 atoms, 18 k-points, bands at 6 k-points, spin-polarised): 2.4 min on 16 vCPUs (AMD EPYC).", "r²SCAN+U single point with independent-particle optics (26 atoms, 100 k-points, 220 bands, k·p interpolation between the k-points, spin-polarised): 4.2 min on 16 vCPUs (AMD EPYC).", "r²SCAN+U single point with independent-particle optics (26 atoms, 100 k-points, 1 k-point for the optics, 45 empty bands, spin-polarised): 3.5 min on 16 vCPUs (AMD EPYC).", "Together these used 2.7 vCPU-hours."]}}